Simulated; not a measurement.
{"formula": "TiPtAl", "space_group": "P-62m", "property": "orbital make-up of the electronic states", "method": {"name": "r²SCAN, with Löwdin's projections of the states", "program": "our DFT code", "known_error": "In our tests on 61 crystals, our DFT code and VASP agreed within 0.05 eV on a centre and 1 point on a share nine times in ten, but another choice of orbitals often changes a share by 10 to 60% of itself, and typically moves a centre by 0.1 eV, or by 0.3 for an early metal's d and 0.7 for a metal's p."}, "notes": ["Our DFT code projects the states on free atoms' orbitals, made orthogonal by Löwdin's method, and our own script averages over energy, so counts and shares are approximate.", "A shell's centre is the mean energy of the middle 80% of its filled states, over all its element's atoms, and its marks are the means around their 10% and 90% points. Its count includes its share of the bonds, so a formally empty shell has one too.", "Energies are from the Fermi level, and states are counted down to −12 eV, or −17 for Ti 3d and Al 3p. A shell may have gaps between its marks, so its centre is a mean and needn't be a level. Weight in a distant band can pull a mark far out, and the centre too.", "Densities of states are of both spins, and are converged to about 5%, except beside narrow peaks and in dips. Those at the Fermi level are averaged over about 0.1 eV, so beside a steep edge they take in its tail.", "The rest of the states lies in shells that aren't named, such as most elements' outer s, or in no orbital, as between the atoms. Most metals' empty p shells aren't projected on, so their neighbours' counts and shares take in part of that weight.", "These states are calculated without spin–orbit coupling, which would split Pt 5d."], "caution": "The crystal's structure or ground state is in some doubt; see the notes after the results.", "values": {"filled_shells": {"Ti 3d": {"electrons_per_atom": 2.8, "centre_eV": -2.36, "lower_mark_eV": -5.6, "upper_mark_eV": -0.5}, "Pt 5d": {"electrons_per_atom": 8.9, "centre_eV": -4.58, "lower_mark_eV": -5.9, "upper_mark_eV": -2.8}, "Al 3p": {"electrons_per_atom": 2.5, "centre_eV": -3.69, "lower_mark_eV": -7.3, "upper_mark_eV": -0.8}}, "states_at_the_fermi_level_per_eV_per_atom": 0.36, "mean_states_per_eV_per_atom_in_ranges_from_the_fermi_level": {"−1.5 to 0 eV": 0.56, "−0.3 to 0 eV": 0.27, "0 to 0.3 eV": 0.74, "0 to 1.5 eV": 1.12}, "shares_at_the_fermi_level_percent": {"Ti 3d": 68, "Pt 5d": 13, "Al 3p": 8, "the rest": 10}, "states_at_the_fermi_level_per_eV_per_atom_of_its_element": {"Ti 3d": 0.73, "Pt 5d": 0.14, "Al 3p": 0.088}}, "structure": {"cell": {"a": 6.998, "c": 3.37}, "sites": [["Ti", "3f", 0.3942, 0, 0], ["Pt", "1a", 0, 0, 0], ["Pt", "2d", "1/3", "2/3", 0.5], ["Al", "3g", 0.731, 0, 0.5]], "relaxed_in": "r²SCAN", "starting_structure": "a calculated one from the Alexandria database"}, "ground_state": {"method": "r²SCAN", "program": "our DFT code", "energy_above_hull_meV_per_atom": 21, "magnetic_order": "none"}, "notes_on_the_results": {"notes": ["Within 1.5 eV of the Fermi level the density of states, per eV and atom and averaged over about 0.1 eV, is highest (1.82) at +0.50 eV. It stays above half of that from +0.18 to +0.68 eV. Within 1.5 eV of the Fermi level it is lowest (0.24) at −0.25 eV.", "The remaining notes are on the crystal's structure and ground state.", "The crystal lies 21 meV per atom above another structure of this formula, one built by analogy with a form of HfPtAl, in space group P-62c.", "Another structure of this formula, one from the Materials Project in space group P6_3/mmc, lies 12 meV per atom below the crystal."]}, "run_times": {"this_property": ["Our DFT code, r²SCAN single point with density of states (9 atoms, 396 k-points, 2,299-point k-mesh for the density of states): 2.0 min on 4 vCPUs (Intel Xeon)."]}}